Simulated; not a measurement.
{"formula": "ZrMnAu4", "space_group": "P4/mmm", "property": "optical response and colour of a metal", "method": {"name": "r²SCAN", "program": "dft", "known_error": "In our tests on 21 metals, its reflectance near 633 nm missed the measured one by 4 percentage points in the median, but by 19 to 28 in copper, TiN and AuAl₂, and in an earlier test by 38 in VN."}, "notes": ["The spectrum is that of independent particles, without local fields or spin–orbit coupling. The free electrons' damping isn't calculated, but taken as 0.1 eV. The transitions between bands are smeared by 0.1 eV, and their lifetimes, which would smooth peaks and dips, are left out.", "A reflectance is a flat surface's at normal incidence, and the colour is that of its mirror reflection in daylight. They and ε are means over polarisations. The film is free-standing and has that mean ε, and the sunlight is AM1.5G. The sphere is far smaller than the wavelength, and a value for a range is a mean over photon energy.", "r²SCAN puts the filled d bands of Au too high, so any transitions from them begin too low, in a true metal by some tenths of an eV. These are the figures of the magnetic order that is given, and can change much with that order. The plasma energy and colour can be far off if the moments are false.", "The lowest plasmon is taken as the first energy at which ε₁ rises through zero with an ε₂ under 2, or under 5 if that zero is sharp. The strongest peak of energy loss can lie far higher. Over 8 eV ε₁ often grazes zero, so the plasmon can be many eV wide, and another zero could have counted. Its energy hasn't been tested against measurement.", "The remaining notes are on the crystal's structure and ground state.", "r²SCAN can give a metal moments that are too large, or that the real one lacks, and can choose the wrong order."], "values": {"unscreened_plasma_energy_of_free_electrons_eV": 4.36, "least_unscreened_plasma_energy_over_polarisations_eV": 4.21, "polarisation_of_plasmon_and_onset": "none, as they are those of the mean ε", "lowest_plasmon_eV": 11.06, "interband_onset_eV": null, "reflectance_percent": {"450 nm": 48, "550 nm": 47, "633 nm": 48, "650 nm": 48}, "permittivity_at_633_nm": {"ε1": 2.8, "ε2": 17}, "interband_ε2": {"0.5 eV": 34, "0.75 eV": 28, "1 eV": 26, "1.25 eV": 24, "1.5 eV": 19, "2 eV": 16, "3 eV": 12, "5 eV": 11}, "colour_CIELAB": {"L*": 74, "a*": 0, "b*": 0, "C*": 1}, "sunlight_absorbed_by_an_opaque_piece_percent": 47, "daylight_through_a_10_nm_film_percent": 28, "width_of_hyperbolic_range_eV": 0.0, "absorption_of_a_small_sphere_in_water_um2_per_um3": {"400 to 700 nm": 15, "700 to 1350 nm": 6.3}, "mean_interband_ε2_from_800_to_2500_nm": 26}, "structure": {"cell": {"a": 3.493, "c": 8.799}, "sites": [["Zr", "1a", 0, 0, 0], ["Mn", "1d", 0.5, 0.5, 0.5], ["Au", "2g", 0, 0, 0.3418], ["Au", "2h", 0.5, 0.5, 0.1734]], "relaxed_in": "r²SCAN", "starting_structure": "a calculated one from the Open Quantum Materials Database"}, "ground_state": {"method": "r²SCAN", "program": "dft", "energy_above_hull_meV_per_atom": 31, "magnetic_order": "ferromagnetic"}, "notes_on_the_results": {"notes": ["The free electrons' plasma energy is 4.36 eV (4.4 across c and 4.2 along c). The mean ε₁ first rises through zero at 1.40 eV, but with an ε₂ of 20 that is too damped to count as a plasmon. The lowest zero that is sharp, or has little loss, is the plasmon at 11.06 eV.", "The mean ε₂ of the transitions between bands is already over 1 at 0.3 eV, the lowest energy that is looked at, so no onset is given. A clear window, in which it stays under 1 just above the plasmon, is looked for only where the plasmon lies under 5 eV.", "At 633 nm, by axis, ε is 4.6 + 15i across c and −0.97 + 21i along c. Depending on the polarisation, it reflects 44% across c and 55% along c, a contrast of 11 points.", "The absorption of a small sphere of it in water has no strong, clear peak between 0.5 and 5 eV, but rises to 46 μm² per μm³ by 5 eV. The sphere's plasmon needs ε₁ near −3.5 and a small ε₂.", "From 1.78 eV to 2.94 eV, ε₁ is negative for one polarisation and positive for another, and that is the widest of several such stretches. But to count as hyperbolic it has to be larger in size than ε₂ in both, and no such range is 0.05 eV wide. Within that stretch it comes nearest at 2.68 eV, where ε is 3.4 + 16i across c and −2.3 + 13i along c."]}, "run_times": {"this_property": ["r²SCAN single point with independent-particle optics (6 atoms, 784 k-points, 196-point k-mesh for the optics, 98 bands, k·p interpolation between the k-points, spin-polarised): 80 s on 4 vCPUs (AMD EPYC)."]}}